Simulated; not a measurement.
{"formula": "TiRhIr", "space_group": "P6_3/mmc", "property": "Bader charges", "method": {"name": "r²SCAN, with Bader's analysis of the density", "program": "our DFT code", "known_error": "In our tests on over 100 crystals, our DFT code's and VASP's mean charges of an element differed by 0.01 e in the median, and by about 0.3 e at most, in perchlorates, where our DFT code's match a calculation with all the electrons."}, "notes": ["A Bader charge is not an oxidation state: in a salt it's usually smaller, and in an alloy it also counts how the atoms share the space.", "Our own script averages the atoms' charges, and gives any maximum of the density on a bond between two like atoms of a non-metal or metalloid to those atoms.", "Electrons between the atoms, as in an electride, count as an atom's unless the density has a maximum there.", "The values leave out spin–orbit coupling."], "values": {"mean_charges_e": {"Ti": 1.56, "Rh": -0.7, "Ir": -0.86}, "mean_basin_volumes_Å3": {"Ti": 8.6, "Rh": 16.1, "Ir": 18.2}}, "structure": {"cell": {"a": 4.298, "c": 5.369}, "sites": [["Ti", "2c", "1/3", "2/3", 0.25], ["Rh", "2d", "1/3", "2/3", 0.75], ["Ir", "2a", 0, 0, 0]], "relaxed_in": "r²SCAN", "starting_structure": "a calculated one from the Alexandria database"}, "ground_state": {"method": "r²SCAN", "program": "our DFT code", "energy_above_hull_meV_per_atom": 48, "magnetic_order": "none"}, "run_times": {"this_property": ["Our DFT code, r²SCAN single point with Bader charges (6 atoms, 1,296 k-points): 15 s on 4 vCPUs (AMD EPYC)."]}}